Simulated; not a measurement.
{"title": "SiH₂Cl₂(g) → SiHCl₂* + H*, at two bonded surface atoms (bare Si and bare C) on otherwise H-covered 4H-SiC(11-20)", "sort": "dissociative adsorption", "process": "epitaxy on 4H-SiC from the vapour, or its doping, pretreatment or contamination", "equation": "SiH₂Cl₂(g) → SiHCl₂* + H*", "surface": "H-covered 4H-SiC(11-20): the unreconstructed a-plane. Each dangling bond bears H, except at the reacting site. The site is two bonded surface atoms (Si and C), which are bare. What it costs to uncover a site isn't counted. In the equation, * marks a group on the surface.", "molecules": ["dichlorosilane"], "series": [{"series": "dissociative adsorption, as the face changes (reaction: SiH₂Cl₂(g) → SiHCl₂* + H*; crystal: 4H-SiC; cover of the other sites: H)", "what_changes": "the face", "here": "(11-20), at two bonded surface atoms (bare Si and bare C)"}, {"series": "dissociative adsorption, as the reaction changes (crystal: 4H-SiC; face: (11-20); cover of the other sites: H; at two bonded surface atoms (bare Si and bare C))", "what_changes": "the reaction", "here": "SiH₂Cl₂(g) → SiHCl₂* + H*"}], "method": {"slab": "The slab has 5 atomic layers, and was built at the bulk's r²SCAN+rVV10 lattice constants. Its lowest layer is held, as is the underside's ending of H. The top's reconstruction and cover were chosen, and weren't tested against others. For this record DFT relaxed all but the 32 held atoms of the slab's 110 (Si₄₀C₄₀H₃₀), in a periodic cell of 10.65 by 10.07 Å at 90° (1.07 nm²) that is 25 Å high.", "dft": "Plane-wave PAW DFT in our DFT code, with a cutoff of 510 eV (around which the plane waves fade out), a 2×2 mesh of k-points shifted from Γ by 0.5 and 0.5 of a step, Gaussian smearing of 0.02 eV and a dipole correction. Each gas is one molecule in a box, at the same cutoff. Structures were converged on r²SCAN+rVV10's own forces, to 0.03 eV/Å unless a doubt says otherwise, by our optimiser, in which a learned potential only chooses the next point. Each energy is then a single point with a search for lower electronic states, magnetic ones included. The values in HSE06-D3(BJ), rev-vdW-DF2, RPBE and ωB97M-V are such single points on r²SCAN+rVV10's structures, and not those methods' own minima or saddles. RPBE has no dispersion term, so can put a state that dispersion binds, as it does a large adsorbed molecule, far too high. The values on a finer k-mesh are single points on the same structures. VASP 6.6.1 repeated r²SCAN+rVV10's single points, with its own PAW datasets and a cutoff of 600 eV.", "search": "Paths were searched with the potential PET-MAD (PET-MAD-S 1.6, learned from r²SCAN without spin), with D3(BJ) added. From 2 choices of reacting atoms it relaxed 104 poses with the bonds half made, tried to climb from 16 of them to saddles, and drove the bonds from 10 other starts, and found 5 paths, repeats included. The choices were of these sorts: SiHCl₂ goes to the Si atom and H to the C atom; SiHCl₂ goes to the C atom and H to the Si atom. 3 of the lowest paths were then tried in DFT. The record gives one that runs downhill from the gas if there is one, and otherwise the lowest, preferring those without side reactions. Each saddle has a negative curvature in DFT, and was followed down on both sides. A lower path, or another reaction altogether, may exist. Any barrier between the gas and the path's start wasn't searched for in DFT.", "zero_point_terms": "They are harmonic, from the vibrations of 16 atoms at and around the reacting bonds, with all the others held. Each is for r²SCAN+rVV10's own states, and needn't suit a method whose value is between others.", "warnings": "The optimiser's points go through the program's interface for dynamics, which can warn of a trajectory's energy whenever the search jumps to an unrelated structure. A real change of electronic state at a given structure shows against its single point, and is then listed as a doubt."}, "known_errors": ["This sort of step missed our check against measurements. Against 3 measured activation energies of hydrides' and HCl's sticking on Si(001) and Ge(001), with zero-point terms added and the lowest of our mechanisms for each, r²SCAN+rVV10 was off by 0.33 eV on average (98% of their mean size), and too low in each. On the same structures the error was 0.26 eV (77%) in HSE06-D3(BJ), 0.21 eV (62%) in rev-vdW-DF2, 0.19 eV (57%) in RPBE. An apparent activation energy of sticking is only a rough measure of the saddle's energy from the gas.", "In 94 random steps of this kind, a second search with two to four times the tries found a path more than 0.1 eV lower, or one with no barrier, in 6, where barriers averaged 1.0 eV. Six slower ones hadn't ended, and neither search can find a mechanism that wasn't among its routes.", "On our structures, mostly of non-metals, VASP's single points repeated 133 of r²SCAN+rVV10's barriers to 0.008 eV on average (1% of their mean size), and 159 reaction energies to 0.012 eV (1%). A finer k-mesh moved such values by under 0.01 eV on average (under 1%), and by 0.17 eV at most.", "Energies are electronic ones, extrapolated to no smearing, with no zero-point, thermal or entropy terms and no spin–orbit coupling. They hold for this slab and coverage, and the slab's size wasn't varied for this case."], "reacting_bonds": {"site_and_mechanism": "SiHCl₂ goes to the C atom and H to the Si atom", "bonds_to_form": ["Si111–C8", "H114–Si9"], "bonds_to_break": ["Si111–H114"]}, "outcome": "One saddle was found on the path.", "values": [{"quantity": "barrier", "definition": "The energy of the saddle less that of the path's start.", "eV": {"r²SCAN+rVV10": 0.12, "HSE06-D3(BJ)": 0.07, "rev-vdW-DF2": 0.14, "RPBE": 0.23, "ωB97M-V": 0.13, "r²SCAN+rVV10 on a finer k-mesh": 0.12, "r²SCAN+rVV10 in VASP": 0.13}, "agreement": "The slab's 4 methods with dispersion span 0.07 eV, or 58% of r²SCAN+rVV10's value.", "zero_point_term_to_add_eV": {"r²SCAN+rVV10": 0.01}}, {"quantity": "saddle's energy from the gas", "definition": "The energy of the saddle less that of the reactants apart. It's negative where the saddle lies below the gas's level.", "eV": {"r²SCAN+rVV10": -0.38, "HSE06-D3(BJ)": -0.61, "rev-vdW-DF2": -0.32, "RPBE": 0.44, "ωB97M-V": -0.4, "r²SCAN+rVV10 on a finer k-mesh": -0.38, "r²SCAN+rVV10 in VASP": -0.39}, "agreement": "The slab's 4 methods with dispersion agree on the sign, and span 0.29 eV, or 76% of r²SCAN+rVV10's value. RPBE, without dispersion, has the opposite sign to r²SCAN+rVV10.", "zero_point_term_to_add_eV": {"r²SCAN+rVV10": 0.02}}, {"quantity": "reverse barrier", "definition": "The energy of the saddle less that of the path's end.", "eV": {"r²SCAN+rVV10": 2.08, "HSE06-D3(BJ)": 2.17, "rev-vdW-DF2": 2.0, "RPBE": 1.77, "ωB97M-V": 2.24, "r²SCAN+rVV10 on a finer k-mesh": 2.08, "r²SCAN+rVV10 in VASP": 2.1}, "agreement": "The slab's 4 methods with dispersion span 0.24 eV, or 12% of r²SCAN+rVV10's value.", "zero_point_term_to_add_eV": {"r²SCAN+rVV10": -0.07}}, {"quantity": "largest rise", "definition": "Each method's own largest rise from one state to a later one, between the reactants and the products, among the states that it calculated. In r²SCAN+rVV10 it's from the path's start to the saddle.", "eV": {"r²SCAN+rVV10": 0.12, "HSE06-D3(BJ)": 0.07, "rev-vdW-DF2": 0.14, "RPBE": 0.44, "ωB97M-V": 0.13, "r²SCAN+rVV10 on a finer k-mesh": 0.12, "r²SCAN+rVV10 in VASP": 0.13}, "agreement": "The slab's 4 methods with dispersion span 0.07 eV, or 58% of r²SCAN+rVV10's value.", "zero_point_term_to_add_eV": {"r²SCAN+rVV10": 0.01}}, {"quantity": "adsorption energy", "definition": "The energy of the path's start less that of the reactants apart. It's negative where the gas binds, before it reacts. Only places near the reacting sites were searched.", "eV": {"r²SCAN+rVV10": -0.5, "HSE06-D3(BJ)": -0.68, "rev-vdW-DF2": -0.46, "RPBE": 0.22, "ωB97M-V": -0.54, "r²SCAN+rVV10 on a finer k-mesh": -0.5, "r²SCAN+rVV10 in VASP": -0.52}, "agreement": "The slab's 4 methods with dispersion agree on the sign, and span 0.22 eV, or 44% of r²SCAN+rVV10's value. RPBE, without dispersion, has the opposite sign to r²SCAN+rVV10.", "zero_point_term_to_add_eV": {"r²SCAN+rVV10": 0.02}}, {"quantity": "reaction energy", "definition": "The energy of the path's end less that of the reactants apart. It's negative where the step releases energy. The product is the minimum in which this path ends, and may not be the lowest.", "eV": {"r²SCAN+rVV10": -2.46, "HSE06-D3(BJ)": -2.78, "rev-vdW-DF2": -2.32, "RPBE": -1.33, "ωB97M-V": -2.64, "r²SCAN+rVV10 on a finer k-mesh": -2.46, "r²SCAN+rVV10 in VASP": -2.49}, "agreement": "The slab's 4 methods with dispersion agree on the sign, and span 0.46 eV, or 19% of r²SCAN+rVV10's value. RPBE, without dispersion, has the same sign as r²SCAN+rVV10.", "zero_point_term_to_add_eV": {"r²SCAN+rVV10": 0.09}}, {"quantity": "reaction energy to the lowest product found", "definition": "The same equation's energy, to the lowest product of a separate search over sites and conformers, which a learned potential proposed and DFT relaxed. No path to that product was calculated. This case's series take this value. Its route or site, before it relaxed: SiHCl₂ goes to the Si atom and H to the C atom. In it C8 is bonded to H114, Si6, Si9 and Si26; Si9 is bonded to C8, C11, C23 and Si111; Si111 is bonded to H115, Cl112, Cl113 and Si9; H114 is bonded to C8.", "eV": {"r²SCAN+rVV10": -2.97, "HSE06-D3(BJ)": -3.28, "rev-vdW-DF2": -2.84, "RPBE": -1.98, "ωB97M-V": -3.07, "r²SCAN+rVV10 on a finer k-mesh": -2.97, "r²SCAN+rVV10 in VASP": -3.0}, "agreement": "The slab's 4 methods with dispersion agree on the sign, and span 0.44 eV, or 15% of r²SCAN+rVV10's value. RPBE, without dispersion, has the same sign as r²SCAN+rVV10."}], "rate_constants": {"about": "log₁₀ of rates in s⁻¹ over one saddle at one site, by harmonic transition-state theory. Each takes its method's energies, and r²SCAN+rVV10's quantum vibrations of the atoms that the zero-point terms cover, with those under 50 cm⁻¹ raised to that. The spread is that of the methods with dispersion. It isn't the whole error, since tunnelling, other paths, anharmonic motion and the other atoms' entropy are left out. None is given where a barrier is too low for the theory, or from a molecule that the method binds by under 3kT. They haven't been checked against measurements, and aren't rates of growth or etching.", "tables": [{"of": "From the gas over the saddle. It's for a free site and an ideal gas at 1 Torr, and holds while adsorbed molecules mostly desorb again. None is given where they would mostly fill the site.", "rates": [{"celsius": 1100, "log10_per_second": {"r²SCAN+rVV10": 2.3, "HSE06-D3(BJ)": 3.1, "rev-vdW-DF2": 2.0, "RPBE": -0.8, "ωB97M-V": 2.4}, "spread_in_decades": 1.1}, {"celsius": 1350, "log10_per_second": {"r²SCAN+rVV10": 2.2, "HSE06-D3(BJ)": 2.9, "rev-vdW-DF2": 2.0, "RPBE": -0.4, "ωB97M-V": 2.3}, "spread_in_decades": 0.9}, {"celsius": 1600, "log10_per_second": {"r²SCAN+rVV10": 2.2, "HSE06-D3(BJ)": 2.8, "rev-vdW-DF2": 2.0, "RPBE": -0.1, "ωB97M-V": 2.2}, "spread_in_decades": 0.8}]}, {"of": "From the path's start over the saddle. The molecule can desorb instead, so this doesn't rank gases by how readily they react.", "rates": [{"celsius": 1100, "log10_per_second": {"r²SCAN+rVV10": 11.5, "HSE06-D3(BJ)": 11.7, "rev-vdW-DF2": 11.4, "RPBE": null, "ωB97M-V": 11.4}, "spread_in_decades": 0.3}, {"celsius": 1350, "log10_per_second": {"r²SCAN+rVV10": 11.6, "HSE06-D3(BJ)": 11.7, "rev-vdW-DF2": 11.5, "RPBE": null, "ωB97M-V": 11.5}, "spread_in_decades": 0.2}, {"celsius": 1600, "log10_per_second": {"r²SCAN+rVV10": 11.6, "HSE06-D3(BJ)": 11.7, "rev-vdW-DF2": null, "RPBE": null, "ωB97M-V": 11.6}}]}, {"of": "Backwards from the path's end over the saddle.", "rates": [{"celsius": 1100, "log10_per_second": {"r²SCAN+rVV10": 6.1, "HSE06-D3(BJ)": 5.8, "rev-vdW-DF2": 6.4, "RPBE": 7.3, "ωB97M-V": 5.5}, "spread_in_decades": 0.9}, {"celsius": 1350, "log10_per_second": {"r²SCAN+rVV10": 7.3, "HSE06-D3(BJ)": 7.0, "rev-vdW-DF2": 7.6, "RPBE": 8.3, "ωB97M-V": 6.8}, "spread_in_decades": 0.8}, {"celsius": 1600, "log10_per_second": {"r²SCAN+rVV10": 8.2, "HSE06-D3(BJ)": 7.9, "rev-vdW-DF2": 8.4, "RPBE": 9.0, "ωB97M-V": 7.7}, "spread_in_decades": 0.7}]}]}, "states": {"about": "All of these are r²SCAN+rVV10's, unless a key names another method. An atom's number is its place in the cell, and a bonded neighbour is any atom within about 1.3 times the sum of the covalent radii, which at a saddle can be a mere contact. Energies count from the surface before the step, with any arriving gas far away. An imaginary wavenumber is from DFT's curvature along a direction that the optimiser's model gave, so its size is a lower limit. Stiff vibrations are the harmonic ones above 1300 cm⁻¹, of the atoms around the reacting bonds alone. A slab's gap and edges are those of the whole thin slab at its k-points, surface states and underside included, so they aren't the material's own. Those points omit Γ, so they can overstate even the slab's gap, and serve only to compare states. Where a molecule has no bound empty level, its LUMO is a state of its box. The dipole is the whole cell's, and is positive where its positive end is on top.", "in_order": [{"state": "the surface before the step", "is": "a minimum", "stiff_vibrations_per_cm": [2137, 2199, 3047], "bonded_neighbours_Å": {"C8": "Si9 1.73, Si6 1.82, Si26 1.84", "Si9": "C8 1.73, C11 1.83, C23 1.83"}, "bader_charges_e": {"C8": -2.76, "Si9": 2.71}, "gap_eV": {"r²SCAN+rVV10": 2.04, "HSE06-D3(BJ)": 2.71}, "band_edges_from_the_vacuum_eV": {"r²SCAN+rVV10": {"highest_filled": -5.06, "lowest_empty": -3.02}, "HSE06-D3(BJ)": {"highest_filled": -5.43, "lowest_empty": -2.73}}, "dipole_e_Å": -0.06}, {"state": "the arriving gas", "is": "a molecule of SiH₂Cl₂", "lengths_Å": {"Si111–H114": 1.47}, "stiff_vibrations_per_cm": [2268, 2280], "bonded_neighbours_Å": {"Si111": "H114 1.47, H115 1.47, Cl112 2.04, Cl113 2.04", "H114": "Si111 1.47"}, "bader_charges_e": {"Si111": 2.91, "H114": -0.68}, "homo_lumo_gap_eV": {"r²SCAN+rVV10": 7.38, "HSE06-D3(BJ)": 8.03}}, {"state": "the path's start", "is": "a minimum", "energy_eV": -0.5, "lengths_Å": {"Si111–C8": 3.46, "H114–Si9": 1.95, "Si111–H114": 1.52}, "stiff_vibrations_per_cm": [1986, 2074, 2186, 2331, 3053], "bonded_neighbours_Å": {"C8": "Si9 1.74, Si6 1.82, Si26 1.83", "Si9": "C8 1.74, C11 1.84, C23 1.84", "Si111": "H115 1.46, H114 1.52, Cl112 2.03, Cl113 2.04", "H114": "Si111 1.52"}, "bader_charges_e": {"C8": -2.78, "Si9": 2.76, "Si111": 2.88, "H114": -0.71, "sum over the atoms from the gas": 0.0}, "gap_eV": {"r²SCAN+rVV10": 2.2, "HSE06-D3(BJ)": 2.83}, "dipole_e_Å": 0.06}, {"state": "the saddle", "is": "a saddle", "energy_eV": -0.38, "lengths_Å": {"Si111–C8": 2.8, "H114–Si9": 1.77, "Si111–H114": 1.57}, "angles_deg": {"H114–Si111–C8": 67, "Si111–H114–Si9": 116}, "imaginary_wavenumber_per_cm": 122, "stiff_vibrations_per_cm": [1688, 2058, 2207, 2341, 3057], "bonded_neighbours_Å": {"C8": "Si9 1.75, Si6 1.82, Si26 1.84", "Si9": "C8 1.75, C23 1.84, C11 1.84, H114 1.77, Si111 2.84", "Si111": "H115 1.46, H114 1.57, Cl112 2.04, Cl113 2.07, Si9 2.84", "H114": "Si111 1.57, Si9 1.77"}, "bader_charges_e": {"C8": -2.79, "Si9": 2.83, "Si111": 2.85, "H114": -0.76, "sum over the atoms from the gas": -0.09}, "gap_eV": {"r²SCAN+rVV10": 2.36, "HSE06-D3(BJ)": 2.99}, "dipole_e_Å": -0.12}, {"state": "the path's end", "is": "a minimum", "energy_eV": -2.46, "lengths_Å": {"Si111–C8": 1.91, "H114–Si9": 1.47, "Si111–H114": 3.27}, "stiff_vibrations_per_cm": [2168, 2263, 2272, 2333, 3034], "bonded_neighbours_Å": {"C8": "Si9 1.91, Si111 1.91, Si6 1.91, Si26 1.96", "Si9": "H114 1.47, C11 1.87, C23 1.88, C8 1.91", "Si111": "H115 1.47, C8 1.91, Cl113 2.07, Cl112 2.07", "H114": "Si9 1.47"}, "bader_charges_e": {"C8": -2.81, "Si9": 2.86, "Si111": 2.87, "H114": -0.7, "sum over the atoms from the gas": -0.06}, "gap_eV": {"r²SCAN+rVV10": 3.93, "HSE06-D3(BJ)": 4.53}, "dipole_e_Å": -0.34}]}, "structures": {"about": "Positions in Å of the reacting groups and the atoms that hold them, with the vacuum along +z. The slab is periodic in its plane, so two bonded atoms may be printed a cell apart. The minima and saddles are r²SCAN+rVV10's.", "the path's start": "Si6 6.22 2.58 13.33; C8 6.22 4.40 13.32; Si9 4.64 5.10 13.11; C11 4.46 6.91 13.30; C23 3.53 4.39 11.82; Si26 7.11 5.03 11.86; Si111 4.26 4.41 16.17; Cl112 4.10 6.29 16.92; Cl113 2.94 3.15 17.08; H114 3.76 4.49 14.74; H115 5.63 3.92 16.26", "the saddle": "Si6 6.23 2.58 13.31; C8 6.22 4.41 13.33; Si9 4.61 5.08 13.14; C11 4.46 6.91 13.31; C23 3.53 4.39 11.82; Si26 7.12 5.04 11.86; Si111 4.99 4.32 15.85; Cl112 4.95 6.19 16.65; Cl113 3.70 3.12 16.93; H114 3.97 4.46 14.67; H115 6.31 3.74 16.01", "the path's end": "Si6 6.21 2.49 13.34; C8 6.20 4.40 13.51; Si9 4.42 5.06 13.34; C11 4.44 6.93 13.31; C23 3.57 4.41 11.80; Si26 7.11 5.04 11.89; Si111 6.75 4.44 15.35; Cl112 7.84 5.89 16.34; Cl113 5.09 4.32 16.59; H114 3.59 4.61 14.48; H115 7.49 3.22 15.65"}, "run_times": ["relaxations with the learned potential PET-MAD and D3(BJ) (110 atoms): 23 s on 8 vCPUs (AMD EPYC).", "search for the step's paths with the learned potential PET-MAD and D3(BJ) (115 atoms): 1,836 s on 16 vCPUs (Intel Xeon).", "r²SCAN+rVV10 relaxation in our DFT code, with the learned potential PET-MAD choosing the steps, 6 runs (110 to 115 atoms): 47 to 74 s each on 16 vCPUs (AMD EPYC, Intel Xeon).", "r²SCAN+rVV10 single point in our DFT code, with a search for lower electronic states, 11 runs (110 to 115 atoms): 60 to 303 s each on 16 vCPUs (AMD EPYC, AMD EPYC 9755, Intel Xeon).", "r²SCAN+rVV10 relaxation of a molecule in our DFT code, with the learned potential PET-MAD choosing the steps (5 atoms): 17 s on 8 vCPUs (AMD EPYC).", "r²SCAN+rVV10 single point of a molecule in our DFT code, with a search for lower electronic states, 2 runs (5 atoms): 21 to 22 s each on 8 vCPUs (AMD EPYC).", "r²SCAN+rVV10 search for saddles and their ends in our DFT code, with the learned potential PET-MAD choosing the steps (115 atoms): 599 s on 16 vCPUs (AMD EPYC).", "search for the lowest product with the learned potential PET-MAD and D3(BJ) (115 atoms): 300 s on 16 vCPUs (AMD EPYC).", "rev-vdW-DF2 single point in our DFT code, with a search for lower electronic states, 2 runs (110 to 115 atoms): 36 to 100 s each on 16 vCPUs (AMD EPYC, AMD EPYC 9755).", "RPBE single point in our DFT code, with a search for lower electronic states, 2 runs (110 to 115 atoms): 43 to 67 s each on 16 vCPUs (AMD EPYC, Intel Xeon 6975P-C).", "HSE06-D3(BJ) single point in our DFT code, with a search for lower electronic states (115 atoms): 18 s on one H100.", "ωB97M-V single point in our DFT code, with a search for lower electronic states (115 atoms): 41 s on one H100.", "rev-vdW-DF2 single point of a molecule in our DFT code, with a search for lower electronic states (5 atoms): 11 s on 8 vCPUs (AMD EPYC).", "RPBE single point of a molecule in our DFT code, with a search for lower electronic states (5 atoms): 7 s on 8 vCPUs (AMD EPYC).", "HSE06-D3(BJ) single point of a molecule in our DFT code, with a search for lower electronic states (5 atoms): 16 s on 8 vCPUs (AMD EPYC).", "ωB97M-V single point of a molecule in our DFT code, with a search for lower electronic states (5 atoms): 42 s on 8 vCPUs (AMD EPYC).", "HSE06-D3(BJ) single point in our DFT code, with a search for lower electronic states (110 atoms): 262 s on 16 vCPUs (AMD EPYC).", "ωB97M-V single point in our DFT code, with a search for lower electronic states (110 atoms): 1,570 s on 16 vCPUs (AMD EPYC).", "rev-vdW-DF2 single points on 3 structures in our DFT code, with a search for lower electronic states (115 atoms): 233 s on 16 vCPUs (AMD EPYC).", "RPBE single points on 3 structures in our DFT code, with a search for lower electronic states (115 atoms): 190 s on 16 vCPUs (Intel Xeon).", "HSE06-D3(BJ) single points on 3 structures in our DFT code, with a search for lower electronic states (115 atoms): 883 s on 16 vCPUs (AMD EPYC).", "ωB97M-V single points on 3 structures in our DFT code, with a search for lower electronic states (115 atoms): 5,052 s on 16 vCPUs (Intel Xeon).", "r²SCAN+rVV10 single points on 3 structures in our DFT code, with a search for lower electronic states (115 atoms): 2,184 s on 16 vCPUs (Intel Xeon).", "r²SCAN+rVV10 force constants by finite differences in our DFT code, 4 runs (110 to 115 atoms): 632 to 1,460 s each on 16 vCPUs (AMD EPYC, AMD EPYC 9755, Intel Xeon).", "r²SCAN+rVV10 force constants by finite differences in our DFT code (5 atoms): 58 s on 8 vCPUs (AMD EPYC)."]}